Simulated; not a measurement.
{"formula": "KGdCoO3", "space_group": "Cmcm", "property": "magnetic ground state among collinear orders", "method": {"name": "r²SCAN+U (U = 2.3 eV on Co)", "program": "dft", "known_error": "On oxides and halides with a U in our tests, it told rightly whether a magnet has a net moment or is an antiferromagnet in 158 of 184, missed measured ordered moments by 0.3 μB on average, and gave an order to 10 of 11 that really have none. Its competing phases and elements may have used any of our builds. Put on one zero, their energies agreed within 0.13 meV per atom in nine of ten, but about one magnetic run in fifty ended in another state."}, "notes": ["The moments are spins alone, and a site's is that within a sphere whose radius is about 0.4 of its atom's shortest bond.", "A label such as O1 counts that element's sites, in the structure's order.", "In our tests on oxides, the gap in r²SCAN with a U missed measured ones by 0.5 eV on average, and was about as often too wide as too narrow."], "caution": "Some of these results are doubtful; see the notes after them.", "structure": {"cell": {"a": 3.555, "b": 12.005, "c": 9.363}, "sites": [["K", "4c", 0, 0.2686, 0.25], ["Gd", "4a", 0, 0, 0], ["Co", "4c", 0, 0.5407, 0.25], ["O", "4c", 0, 0.9548, 0.25], ["O", "8f", 0, 0.3888, 0.5669]], "relaxed_in": "r²SCAN+U (U = 2.3 eV on Co)", "starting_structure": "a calculated one from the Open Quantum Materials Database"}, "values": {"magnetic_order": "ferrimagnetic", "kind_of_order_is_decided_in_this_method": false, "net_moment_μB_per_formula_unit": 4.0, "magnetisation_T": 0.47, "site_moments_μB": {"Gd": 6.84, "Co": -2.38, "O1": -0.13, "O2": -0.09}, "list_of_orders": [{"order": "the ground state's order (spins opposed in none of the Co–Co pairs at 3.56 Å, none at 4.79 Å, none at 6.26 Å, all of the Co–Gd pairs at 2.98 Å and all at 6.00 Å)", "energy_meV_per_magnetic_atom": -29}, {"order": "spins opposed in none of the Co–Co pairs at 3.56 Å, none at 4.79 Å, all at 6.26 Å, all of the Co–Gd pairs at 2.98 Å and none at 6.00 Å", "energy_meV_per_magnetic_atom": -29}, {"order": "spins opposed in all of the Co–Co pairs at 3.56 Å, all at 4.79 Å, half at 6.26 Å, half of the Co–Gd pairs at 2.98 Å and all at 6.00 Å", "energy_meV_per_magnetic_atom": -25}, {"order": "parallel spins", "energy_meV_per_magnetic_atom": 0}]}, "ground_state": {"method": "r²SCAN+U", "program": "dft", "energy_above_hull_meV_per_atom": 111}, "notes_on_the_results": {"notes": ["By their coarse meshes of k-points, the list's energies can be several meV off.", "The magnetic order is undecided, since the lowest states are too close to rank with confidence. One of them has opposed spins and no net moment, and the values are for another. Spins are opposed in all of the Co–Gd pairs at 2.98 Å and in none of the Co–Co pairs at 3.55 Å.", "This is the lowest state found from 11 collinear starts. The list's distances and energies, per Gd or Co atom, are from rougher runs with fewer k-points, on the structure relaxed from parallel spins. With the two compared states relaxed and with the full k-points, this state lies 29 meV per Gd or Co atom below parallel spins. The list leaves out further states, from −24 up.", "The electrons with a U may settle in several states, and this is the lowest that a search found in this cell."]}}